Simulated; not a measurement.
{"formula": "NaNpF5", "space_group": "C2/c", "property": "magnetic ground state among collinear orders", "method": {"name": "r²SCAN", "program": "dft", "known_error": "On compounds of Ce, Yb and the actinides in our tests, it told rightly whether a magnet has a net moment or is an antiferromagnet in 29 of 41, and gave moments to 30 of 43 that have no magnetic order."}, "notes": ["The moments are spins alone, and a site's is that within a sphere whose radius is about 0.4 of its atom's shortest bond.", "The values with spin–orbit coupling rest on a further run, with no atom moved and the spins started along c. All the others leave it out. A small change in an actinide's spin doesn't show that the coupling matters little.", "A partly filled 5f shell has several states in r²SCAN, and a calculation can end in one that is up to 0.1 eV per atom above the lowest, with another gap and another ranking of the magnetic orders.", "The moments on neptunium are the spins alone, without the orbital moment, which opposes the spin and is usually as large or larger. The real moments on neptunium, and their order, may be quite different, or they may vanish.", "r²SCAN puts the filled 5f levels of neptunium too high and the empty ones too low, so the real gap may be much wider than r²SCAN's, as it was by 1.5 to 2 eV in our tests of three dioxides."], "caution": "Some of these results are doubtful; see the notes after them.", "values": {"magnetic_order": "ferromagnetic", "kind_of_order_is_decided_in_this_method": false, "net_moment_μB_per_formula_unit": 3.0, "magnetisation_T": 0.28, "site_moments_μB": {"Np": 2.53}, "with_spin_orbit": {"sizes_of_spin_moments_μB": {"Np": 2.4}, "net_spin_moment_μB_per_formula_unit": 2.87}, "without_it_on_the_same_k_points": {"sizes_of_spin_moments_μB": {"Np": 2.53}, "net_spin_moment_μB_per_formula_unit": 3.0}, "list_of_orders": [{"order": "spins opposed in none of the Np–Np pairs at 4.33 Å, half at 5.86 Å and half at 5.91 Å", "energy_meV_per_magnetic_atom": 0.0}, {"order": "parallel spins", "energy_meV_per_magnetic_atom": 0}, {"order": "spins opposed in none of the Np–Np pairs at 4.33 Å, all at 5.86 Å and all at 5.91 Å", "energy_meV_per_magnetic_atom": 0.1}, {"order": "spins opposed in half of the Np–Np pairs at 4.33 Å, half at 5.86 Å and all at 5.91 Å", "energy_meV_per_magnetic_atom": 0.2}, {"order": "spins opposed in all of the Np–Np pairs at 4.33 Å, all at 5.86 Å and none at 5.91 Å", "energy_meV_per_magnetic_atom": 0.5}]}, "structure": {"cell": {"a": 9.607, "b": 6.869, "c": 8.667, "beta": 117.61}, "sites": [["Na", "4e", 0, 0.4804, 0.25], ["Np", "4a", 0, 0, 0], ["F", "4e", 0, 0.1076, 0.25], ["F", "8f", 0.0406, 0.2938, 0.955], ["F", "8f", 0.244, 0.0584, 0.6399]], "relaxed_in": "r²SCAN", "starting_structure": "a calculated one from the Alexandria database"}, "ground_state": {"method": "r²SCAN", "program": "dft", "energy_above_hull_meV_per_atom": 97}, "notes_on_the_results": {"notes": ["By their coarse meshes of k-points, the list's energies can be several meV off.", "The lowest orders that were compared lie within 1 meV per magnetic atom of each other, so in this method the crystal would order only below about 10 K, if at all, unless other pairs of spins couple more strongly.", "The magnetic order is undecided, since the lowest states are too close to rank with confidence. One of them has opposed spins and no net moment, and the values are for another. The pairs that F bridges at over 140° are Np–F–Np at 4.33 Å (142°).", "This is the lowest state found from ten collinear starts. The list's distances and energies, per Np, are from rougher runs with fewer k-points, on the structure relaxed from parallel spins. With the full k-points, and relaxed only where that promised a gain, the best other state lies within 0.1 meV per Np of it. In the rougher runs, an opposed order at +0.6 meV per Np has a gap in r²SCAN that is 0.10 eV wider than parallel spins'. The list leaves out further states, from +0.3 up."]}}